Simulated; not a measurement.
{"formula": "EuGeS3", "space_group": "P-1", "property": "magnetic ground state among collinear orders", "method": {"name": "r²SCAN+rVV10", "program": "dft", "known_error": "On compounds whose moments are Eu's in our tests, it told rightly whether a magnet has a net moment or is an antiferromagnet in 40 of 65, gave a net moment to 25 of the 51 antiferromagnets, and gave moments to all 6 that have no magnetic order. Its competing phases and elements may have used one too. Put on one zero, their energies agreed within 0.13 meV per atom in nine of ten, but about one magnetic run in fifty ended in another state."}, "notes": ["The moments are spins alone, and a site's is that within a sphere whose radius is about 0.4 of its atom's shortest bond.", "A label such as Eu1 counts that element's sites, in the structure's order.", "r²SCAN can make the volume of a compound of divalent Eu 5% too small.", "r²SCAN puts europium's filled 4f states too high, so the real gap may be much wider than r²SCAN's."], "caution": "Some of these results are doubtful; see the notes after them.", "values": {"magnetic_order": "ferromagnetic", "kind_of_order_is_decided_in_this_method": false, "net_moment_μB_per_formula_unit": 7.0, "magnetisation_T": 0.66, "site_moments_μB": {"Eu1": 6.79, "Eu2": 6.82, "Eu3": 6.84}, "list_of_orders": [{"order": "parallel spins", "energy_meV_per_magnetic_atom": 0}, {"order": "spins opposed in none of the Eu1–Eu3 pairs at 4.41 Å, none of the Eu1–Eu2 pairs at 4.49 Å, none of the Eu3–Eu3 pairs at 4.57 Å, all of the Eu2–Eu3 pairs at 4.75 Å, all of the Eu1–Eu3 pairs at 5.60 Å, none at 5.65 Å and none at 5.82 Å", "energy_meV_per_magnetic_atom": 1.0}, {"order": "spins opposed in none of the Eu1–Eu3 pairs at 4.41 Å, none of the Eu1–Eu2 pairs at 4.49 Å, all of the Eu3–Eu3 pairs at 4.57 Å, none of the Eu2–Eu3 pairs at 4.75 Å, none of the Eu1–Eu3 pairs at 5.60 Å, none at 5.65 Å and all at 5.82 Å", "energy_meV_per_magnetic_atom": 1.2}]}, "structure": {"cell": {"a": 8.329, "b": 8.383, "c": 11.667, "alpha": 69.24, "beta": 80.62, "gamma": 75.88}, "sites": [["Eu", "2i", 0.0727, 0.454, 0.3115], ["Eu", "2i", 0.2537, 0.2396, 0.0007], ["Eu", "2i", 0.3944, 0.7654, 0.3648], ["Ge", "2i", 0.0574, 0.0186, 0.6839], ["Ge", "2i", 0.2707, 0.7801, 0.9699], ["Ge", "2i", 0.411, 0.6602, 0.6954], ["S", "2i", 0.0467, 0.7162, 0.4275], ["S", "2i", 0.108, 0.5941, 0.039], ["S", "2i", 0.141, 0.0438, 0.8523], ["S", "2i", 0.1441, 0.1259, 0.2683], ["S", "2i", 0.2749, 0.451, 0.7356], ["S", "2i", 0.2925, 0.9268, 0.5782], ["S", "2i", 0.3752, 0.3905, 0.4315], ["S", "2i", 0.3814, 0.8452, 0.1003], ["S", "2i", 0.4996, 0.6835, 0.86]], "relaxed_in": "r²SCAN+rVV10", "starting_structure": "a calculated one from the Materials Project"}, "ground_state": {"method": "r²SCAN+rVV10", "program": "dft", "energy_above_hull_meV_per_atom": 6}, "notes_on_the_results": {"notes": ["By their coarse meshes of k-points, the list's energies can be several meV off.", "The magnetic order is undecided, since the lowest states are too close to rank with confidence. One of them has opposed spins and no net moment, and the values are for another. The pairs that S bridges at over 140° are Eu–S–Eu at 5.82 Å (157°).", "This is the lowest state found from 42 collinear starts. The list's distances and energies, per Eu, are from rougher runs with fewer k-points, on the structure relaxed from parallel spins. With the full k-points, and relaxed only where that promised a gain, the best other state lies 1.0 meV per Eu higher. The gap depends on the order: in r²SCAN+rVV10 and on the same k-points, another state, with opposed spins and no net moment, has a gap that is 0.05 eV wider. The list leaves out further states, from +1.2 up."]}}